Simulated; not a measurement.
{"formula": "GaN", "space_group": "P6_3mc", "property": "point defect", "of": {"defect": "Cd on Ga's site"}, "method": {"name": "r²SCAN supercell at one k-point, searched from several starting structures in PBEsol, corrected for its size, and set against HSE06's band edges, with the energies of the states that are stable or nearly so from a larger supercell of 140 atoms", "program": "VASP 6.6.1, with our DFT code for the band edges and the permittivity, and pydefect 0.10.1 for the correction", "known_error": "Twenty-four acceptors' levels were 0.26 eV from measured ones on average, and mostly too deep; formation energies were 0.5 eV off for Schottky and Frenkel pairs, nearly all in halides, and a like calculation of neutral oxygen vacancies was 0.8 eV off; those tests had no larger supercell, with which 21 acceptors' error fell from 0.22 to 0.16 eV."}, "notes": ["Charges from +1 to −1 were calculated, in a supercell of 72 atoms whose images lie 9.5 Å apart. There, at one mean-value k-point, away from Γ, VASP relaxed eleven defect structures with PBEsol, and then, with r²SCAN, the best at each charge that the defect held. A relaxation stops, often at its first step in the second functional, once it is predicted to gain under 4 meV more in the first or 8 meV in the second, and that gain is counted. One that runs out of steps may have up to 50 meV left. The size correction (after Kumagai and Oba) uses a static permittivity of 9.6 to 10.6 by axis.", "N₂ is taken as no richer than at 1000 K and 1 bar, and all else is at 0 K.", "The remaining notes are on the crystal's structure and ground state.", "The gap in r²SCAN is typically 20 to 30% too narrow, by our tests."], "caution": "Some of these results are doubtful; see the notes after them.", "structure": {"cell": {"a": 3.183, "c": 5.183}, "sites": [["Ga", "2b", "1/3", "2/3", 0], ["N", "2b", "1/3", "2/3", 0.3768]], "relaxed_in": "r²SCAN", "starting_structure": "a calculated one from the Materials Project"}, "values": {"host_band_gap_eV": 3.2, "stable_charges": [0, -1], "transition_levels": [{"charges": "0/-1", "above_valence_band_eV": 0.79, "below_conduction_band_eV": 2.41}], "formation_energy_with_fermi_level_at_valence_band_top_eV": {"0": 3.96, "-1": 4.75}, "formation_energy_with_fermi_level_in_mid_gap_eV": 3.15, "growth_for_these_energies": {"favours_the_defect": "most", "chemical_potentials_from_elements_at_0_K_eV": {"Cd": 0.0, "Ga": -0.28}, "in_equilibrium_with": ["elemental Cd", "N₂ gas at 1000 K and 1 bar"]}, "unpaired_electrons": {"0": 1, "-1": 0}}, "measured": ["Measured on GaN (wurtzite, P63mc): defect level above the valence band 0.55 eV (for Cd, acceptor, Ga site).", "Measured on GaN (P63mc): defect level above the valence band 550 meV (for Cd, acceptor).", "Measured on GaN (P63mc): defect level above the valence band 0.5 eV (for Cd, deep acceptor, approximate value, photoluminescence).", "Measured on GaN (P63mc): defect level above the valence band 550 meV (for Cd, acceptor on Ga site, low concentration)."], "ground_state": {"method": "r²SCAN", "program": "our DFT code", "energy_above_hull_meV_per_atom": 0, "magnetic_order": "none"}, "notes_on_the_results": {"notes": ["Aligned by the mean electrostatic potential, HSE06's valence-band top lies 0.56 eV below r²SCAN's, and its conduction-band bottom 0.30 eV above r²SCAN's, whose gap is 2.34 eV with the supercell's settings. Unless it is said below, a deep level stays put while those edges move, so its depth changes by that edge's shift.", "With r²SCAN, VASP also relaxed the states that are stable or nearly so in a larger supercell, of 140 atoms whose images lie 12.2 Å apart, and corrected them likewise. That changed their energies by +0.09 eV at 0, +0.22 eV at 0 with the hole trapped and −0.14 eV at −1. The results include those changes, while the structures, the relaxation that follows a capture and any other state's energy are the first cell's. Counting from the valence-band top, the first cell alone gave (0/−1) at 1.01 eV. A still larger cell might move (0/−1) and the formation energy by up to as much again, either way.", "At a charge of −1, it has 4 N at 2.18 Å, where Ga had 4 N at 1.95 Å. At a charge of 0, with one unpaired electron and 44% of the atoms' spin on two N, it has 4 N at 2.16 to 2.20 Å, where Ga had 4 N at 1.95 Å.", "The following capture's numbers are only for information, and aren't settled, since its level may in truth be shallow. At a charge of 0 the defect can capture an electron from the conduction-band bottom, which frees 2.41 eV. The atoms then move, by 0.8 amu^½ Å in mass-weighted distance, and give 0.28 eV to phonons, so the emission peaks at 2.12 eV. Of that relaxation, 0.15 eV is the correction for the cell's size, mostly for the ions' polarisation beyond it. The motion and its forces are only those within the cell. By the forces that set off that motion, the phonons' mean energy is 59 meV, and so the Huang–Rhys factor is 4.8. That makes the band 0.31 eV wide at half its height in the cold, and 0.34 eV at 300 K. The two states' parabolas cross 4.0 eV up, which is the classical barrier to capture without light. Any error in HSE06's gap passes into these energies.", "These numbers aren't settled, and are only for information. With the Fermi level at the valence-band top, the formation energy came out at 4.59 eV at a charge of +1.", "The depth of the level (0/−1) is nearly all the valence-band top's move to HSE06's and the size correction, so it may in truth be shallow. Only the nearest neighbours are listed, so longer bonds may be left out. HSE06 often makes so wide a gap too narrow, by a few tenths of an eV or, in the widest, by over 2 eV, so levels may lie further from one edge or both than is given, and one just inside the true gap may be missed. The edges' error also passes into the formation energies of charged states, and of those with a shallow or localised carrier.", "The functionals r²SCAN, HSE06 and DD-RSH-CAM agree that this defect can turn negative (an acceptor level), but not on whether it can also turn positive (a donor level): in r²SCAN and HSE06 it is stable at a charge of 0 and −1; in DD-RSH-CAM at +1, 0 and −1. A level counts here however deep it is, and needn't dope the crystal. In HSE06 a state at a disputed charge isn't counted, so that difference may not be real. Further charges may be stable in HSE06. The one level that can be compared is (0/−1): r²SCAN, HSE06 and DD-RSH-CAM put it 25%, 18% and 28% of the way up their gaps, and differ by 10% of the gap. These results aren't independent: each hybrid starts from r²SCAN's structures and spins and tries no other charge, and r²SCAN takes HSE06's band edges.", "Across a series of dopants on Ga's site in this crystal, r²SCAN, HSE06 and DD-RSH-CAM mostly agree on the trend of the levels that all three give as values. Among 13 dopants, 24 pairs of those levels have the same charges and lie at least 5% of the gap apart in some functional, and all three put 23 of these pairs in the same order. That leaves out any level that one of them doesn't settle, on which they may agree less. On whether a dopant can turn positive, negative, both or neither anywhere in the gap, they agree for 11 of the 13 whose stable charges all three give."]}, "run_times": {"this_property": ["Our DFT code, r²SCAN single point (4 atoms, 245 k-points): 5 s on 4 vCPUs (AMD EPYC).", "Our DFT code, HSE06 single point (4 atoms, 245 k-points): 9 s on 16 vCPUs (AMD EPYC).", "Our DFT code, r²SCAN single point with band energies (4 atoms, 486 k-points, bands at 4 k-points): 3 s on 4 vCPUs (AMD EPYC).", "Our DFT code, r²SCAN DFPT Γ-point phonons, permittivity and Born charges with their ground state (4 atoms, 486 k-points, further k-points of its own for the field's response): 17 s on 4 vCPUs (AMD EPYC).", "pydefect, finite-size charge corrections, 19 runs: 2 to 5 s each on 4 vCPUs (AMD EPYC), summing to 51 s.", "Its runs, timed or not, include those on the perfect crystal, and any on an element, but not those behind its hull of competing phases."]}}